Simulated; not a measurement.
{"conductor": "Ta (bcc)", "space_group": "Im-3m (229)", "shape": "a free-standing wire along [111]", "atoms_in_the_bare_cut's_repeat": "Ta3", "nominal_diameter_nm_at_r²SCAN's_lattice": 0.49, "series": ["The wires of Ta (bcc) along [111]"], "about": "The ballistic conductance counts the channels that are open along the current, with the atoms at rest. It's the most that this perfect periodic structure could pass, with ideal contacts, and isn't a resistivity: a real line conducts far less once it's longer than a mean free path, and roughness can scatter its surface's states most.", "method": "Plane-wave PAW DFT in VASP, in r²SCAN, PBEsol, RPBE and PBEsol+SOC, at 450 eV, with the datasets Ta_pv, about 11 Å of vacuum and no dipole correction. The structure is r²SCAN's, and in PBEsol and RPBE it's scaled evenly to that method's own bulk volume, without being relaxed again. PBEsol+SOC adds spin–orbit coupling to PBEsol's converged potential from a run with no spin, without further self-consistency. The self-consistent run, which gives the work function, has a Gaussian smearing of 0.06 eV, and k-points that span 60 Å or more. In its fixed potential we took the bands and their slopes at 85 k-points in r²SCAN, on a mesh that is 4 times as fine near the Fermi level. Our own script then continued each level linearly across its cell of that mesh, found the chemical potential at 300 K, and averaged the number of open channels over the electrons' energies. The bulk's values are calculated likewise, along the same direction. The nominal diameter and cross-section are those of a cylinder that holds the conductor's atoms at the bulk's mean volume for an atom. The excess energy is at 0 K, over as much of the bulk crystal as its atoms make. 1 fΩ m² is 10⁻¹⁵ Ω m², and one quantum is 77.5 µS.", "structure_found_by": "Of the round cuts of about this diameter through the crystal, we took the one that breaks the fewest bonds for its girth, by a count of bonds and not by DFT. It keeps r²SCAN's bulk lattice along its axis, in the shortest repeat. PBEsol relaxed all its atoms, both as cut and from a shaken start with no symmetry. The shaken one ended 0.009 eV lower, and r²SCAN then relaxed that. Longer repeats and other packings weren't searched, so it needn't be the lowest form, and a real wire might reconstruct or break up. r²SCAN's relaxation has 0.1 eV of smearing, and k-points that span 40 Å or more. With those it also tried a start with parallel moments and one with mixed signs. No moment of 0.1 μB stayed that lowers the cell by 3 meV. r²SCAN's final run at that structure had no spin and a conductance along [111] of 1.06 per fΩ m². Another start ended 16 meV lower, with a largest moment of 0.24 μB and a conductance along [111] of 1.43 per fΩ m². On k-points that span 150 Å, a new start gained 3.4 meV at best. We then relaxed it once more, from that other start, with those k-points and the final run's smearing, and with each stage taking the last one's density. It then lay 4 meV below the first of those two states. The results are all at this last structure, where the other methods start from its moments, and take a start from larger ones only if it ends over 3 meV lower. Another magnetic order may be lower still.", "tests": "Our sums gave free electrons' exact conductance within 1% in one, two and three dimensions, but they can miscount at a node or a small gap, usually upwards, unless the mesh there is very fine. Several metals' bulk conductances are within about 1% of those that a second code, our DFT code, gave by another method, and CoSi's and CuAl2's within 3%. A finer mesh moved most tested bulks' by at most about 1%. In six wires, of Cu, Ru, Mo, NiAl, CoSi and NbAs, a cutoff of 600 eV, 5 Å more vacuum or denser k-points in the self-consistent run moved r²SCAN's conductance by at most 1.3%, its excess energy by 0.2% and its work function by 0.09 eV (2%). Two other settings matter more. ", "lab_check": "The conductance hasn't been checked against measurements. The work functions missed our check, on 24 clean faces of ten elements, in films of 1.5 nm or more, against Derry, Kern and Worth's recommended values (as arXiv:1902.07811 quotes them). On average r²SCAN's were 0.28 eV (5.9%) off, PBEsol's 0.20 eV (4.2%) and RPBE's 0.41 eV (8.7%), mostly too low, where our mark was 5%. Their changes between faces were 38 to 43% off, against a mark of 35%, though about 89% had the right sign.", "doubts": ["Some of these results are doubtful; see the notes after them."], "results": {"r²SCAN": {"ballistic_conductance_along": {"[111]": {"in_quanta_of_2e2_over_h": 3.5, "per_area_of_the_cross_section_per_fOhm_m2": 1.43, "the_bulk's_per_fOhm_m2": 1.71, "over_the_bulk's": 0.838, "quanta_with_the_chemical_potential_shifted_by_eV": {"-0.2": 3.76, "-0.1": 3.49, "+0.1": 3.45, "+0.2": 3.15}, "percent_in_the_up_spin": 57, "conductivity_over_the_bulk's_if_all_states_had_one_lifetime": 0.906}}, "density_of_states_at_the_chemical_potential_per_eV_and_atom_of_the_conductor": 1.22, "the_bulk's_density_of_states": 1.22, "work_function_eV": 4.03, "excess_energy_eV_per_atom": 2.715, "excess_energy_per_nominal_surface_J_m2": 2.95, "moments_in_the_atoms'_spheres_muB": {"least": 0.04, "most": 0.24, "sum": 0.32}}, "PBEsol": {"lengths_scaled_by": 0.992, "ballistic_conductance_along": {"[111]": {"in_quanta_of_2e2_over_h": 3.25, "per_area_of_the_cross_section_per_fOhm_m2": 1.35, "the_bulk's_per_fOhm_m2": 1.8, "over_the_bulk's": 0.749, "quanta_with_the_chemical_potential_shifted_by_eV": {"-0.2": 3.85, "-0.1": 3.27, "+0.1": 3.81, "+0.2": 4.06}, "percent_in_the_up_spin": 53, "conductivity_over_the_bulk's_if_all_states_had_one_lifetime": 0.713}}, "density_of_states_at_the_chemical_potential_per_eV_and_atom_of_the_conductor": 1.46, "the_bulk's_density_of_states": 1.26, "work_function_eV": 4.13, "excess_energy_eV_per_atom": 2.761, "excess_energy_per_nominal_surface_J_m2": 3.05, "moments_in_the_atoms'_spheres_muB": {"least": 0.02, "most": 0.07, "sum": 0.11}}, "RPBE": {"lengths_scaled_by": 1.0092, "ballistic_conductance_along": {"[111]": {"in_quanta_of_2e2_over_h": 3.47, "per_area_of_the_cross_section_per_fOhm_m2": 1.39, "the_bulk's_per_fOhm_m2": 1.69, "over_the_bulk's": 0.823, "quanta_with_the_chemical_potential_shifted_by_eV": {"-0.2": 3.93, "-0.1": 3.47, "+0.1": 3.58, "+0.2": 4.04}, "percent_in_the_up_spin": 56, "conductivity_over_the_bulk's_if_all_states_had_one_lifetime": 0.791}}, "density_of_states_at_the_chemical_potential_per_eV_and_atom_of_the_conductor": 1.77, "the_bulk's_density_of_states": 1.33, "work_function_eV": 3.93, "excess_energy_eV_per_atom": 2.399, "excess_energy_per_nominal_surface_J_m2": 2.56, "moments_in_the_atoms'_spheres_muB": {"least": 0.04, "most": 0.13, "sum": 0.21}}, "PBEsol+SOC": {"lengths_scaled_by": 0.992, "ballistic_conductance_along": {"[111]": {"in_quanta_of_2e2_over_h": 3.29, "per_area_of_the_cross_section_per_fOhm_m2": 1.36, "the_bulk's_per_fOhm_m2": 1.81, "over_the_bulk's": 0.752, "quanta_with_the_chemical_potential_shifted_by_eV": {"-0.2": 3.89, "-0.1": 3.2, "+0.1": 3.49, "+0.2": 4.3}, "conductivity_over_the_bulk's_if_all_states_had_one_lifetime": 0.717}}, "density_of_states_at_the_chemical_potential_per_eV_and_atom_of_the_conductor": 1.33, "the_bulk's_density_of_states": 1.3}}, "agreement_on_the_conductance_per_area": {"[111]": {"range_across_methods_as_percent_of_their_mean": 6, "it_is": "below the bulk's in every method"}}, "inside_the_wire": {"about": "In r²SCAN. The shares of the conductance along [111] weigh each state by its projections on the atoms' spheres, which favour d orbitals.", "a_bond_joins_atoms_of_the_ideal_cut_within_A": 3.44, "percent_of_the_bulk's_bonds_lost": 57, "mean_change_in_a_bond's_length_percent": -6.7, "widest_distance_across_between_nuclei_A": 2.4, "percent_of_atoms_that_lost_a_bond": 100, "percent_of_the_conductance_on_those": 100}, "structure_in_r²SCAN": {"repeat_A": [[2.8655, 0.0, 0.0]], "currents'_directions": {"[111]": [1.0, 0.0, 0.0]}, "atoms_A": [["Ta", 0.181, 3.54, 4.749], ["Ta", 1.806, 4.704, 6.627], ["Ta", 0.994, 2.305, 6.814]], "their_moments_muB": [0.04, 0.04, 0.24]}, "notes_on_the_results": {"doubts": ["It has moments in r²SCAN, unlike the bulk in these runs. r²SCAN tends to overestimate a metal's moments, so they may be too large or spurious.", "The methods differ by over half on the largest moment, which is part of their spread.", "In r²SCAN two starts ended in different states of the spins, and this is the lowest that we found.", "PBEsol's state has some spin, which PBEsol+SOC leaves out, so their difference needn't have the size, or even the sign, of spin–orbit coupling's own effect."]}, "run_times": ["r²SCAN relaxation of a bulk crystal, in VASP, 2 runs (1 atoms): 11 to 31 s each on 16 vCPUs (AMD EPYC, Intel Xeon).", "r²SCAN bands of a bulk crystal, in VASP (1 atoms): 319 s on 16 vCPUs (Intel Xeon).", "PBEsol relaxation of a bulk crystal, in VASP, 2 runs (1 atoms): 5 to 12 s each on 16 vCPUs (AMD EPYC, Intel Xeon).", "PBEsol bands of a bulk crystal, in VASP (1 atoms): 77 s on 16 vCPUs (AMD EPYC).", "RPBE relaxation of a bulk crystal, in VASP, 2 runs (1 atoms): 8 to 14 s each on 16 vCPUs (AMD EPYC).", "RPBE bands of a bulk crystal, in VASP (1 atoms): 88 s on 16 vCPUs (AMD EPYC).", "PBEsol bands with spin–orbit coupling of a bulk crystal, in VASP (1 atoms): 309 s on 16 vCPUs (Intel Xeon).", "PBEsol relaxation of a wire, in VASP, 2 runs (3 atoms): 23 to 64 s each on 16 vCPUs (AMD EPYC).", "r²SCAN relaxation of a wire, in VASP (3 atoms): 56 s on 16 vCPUs (AMD EPYC).", "r²SCAN single point of a wire, in VASP, 7 runs (3 atoms): 80 to 625 s each on 16 vCPUs (AMD EPYC, Intel Xeon).", "r²SCAN bands of a wire, in VASP, 2 runs (3 atoms): 544 to 1,302 s each on 16 vCPUs (AMD EPYC, Intel Xeon).", "r²SCAN single point of a bulk crystal, in VASP (1 atoms): 55 s on 16 vCPUs (AMD EPYC).", "PBEsol bands of a wire, in VASP, 2 runs (3 atoms): 105 to 208 s each on 16 vCPUs (Intel Xeon).", "PBEsol single point of a bulk crystal, in VASP (1 atoms): 21 s on 16 vCPUs (AMD EPYC).", "RPBE bands of a wire, in VASP, 2 runs (3 atoms): 128 to 374 s each on 16 vCPUs (AMD EPYC, Intel Xeon).", "RPBE single point of a bulk crystal, in VASP (1 atoms): 16 s on 16 vCPUs (AMD EPYC).", "PBEsol bands with spin–orbit coupling of a wire, in VASP, 2 runs (3 atoms): 348 to 564 s each on 16 vCPUs (AMD EPYC, Intel Xeon).", "r²SCAN relaxation and then bands of a wire, in VASP (3 atoms): 3,265 s on 16 vCPUs (AMD EPYC).", "PBEsol single point of a wire, in VASP (3 atoms): 30 s on 16 vCPUs (AMD EPYC).", "RPBE single point of a wire, in VASP (3 atoms): 34 s on 16 vCPUs (AMD EPYC)."]}